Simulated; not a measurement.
{"formula": "AgTaO3", "space_group": "R3c", "property": "the band gap in the modified Becke–Johnson potential, a semilocal stand-in for a hybrid", "method": {"name": "the mBJ potential, starting from the crystal as relaxed in r²SCAN", "program": "VASP 6.6.1", "run_in": "mBJ", "in_general": "Tran and Blaha's potential (2009) is made for gaps. It is self-consistent on the ground state's structure and magnetic order, without spin–orbit coupling. In our tests against measured gaps, it erred by 0.2 eV without bias for 29 common s–p semiconductors, where r²SCAN was 0.55 too low. mBJ averaged 0.7 too low for wide-gap insulators, 0.4 for empty d shells and 1.3 for copper(I). Open d shells can be far off. VASP gives the potential and its levels, and our own scripts find the band edges.", "caveats": ["The authors of mBJ fitted its two parameters to the measured band gaps of 23 solids, and this crystal may have been among them."]}, "values": {"band_gap_in_mBJ_in_eV": 2.57, "excess_of_the_least_direct_gap_over_the_band_gap_in_mBJ_in_eV": 0.04}, "structure": {"cell": {"a": 5.522, "c": 13.766}, "sites": [["Ag", "6a", 0, 0, 0], ["Ta", "6a", 0, 0, 0.2511], ["O", "18b", -0.0006, 0.4417, 0.4982]], "relaxed_in": "r²SCAN", "starting_structure": "a measured one from the Crystallography Open Database"}, "notes_on_the_results": {"notes": ["Band gap in mBJ, by VASP, on the structure that r²SCAN gave: 2.57 eV, indirect, from a point near k = (0.52, 0, 0) to the zone-boundary point k = (0, 0.5, 1). The least direct gap is 2.61 eV, at the zone-boundary point k = (0, 0.5, 1). Here k is in the reciprocal axes of the conventional cell.", "The potential's strength c, which follows from the cell's mean of |∇ρ|/ρ, is 1.42. Becke and Johnson's own potential has c = 1.", "Band gap in r²SCAN itself, by our DFT code in the ground state: 2.34 eV, indirect, from a point near k = (0.53, 0, 0.11) to the zone-boundary point k = (0, 0.5, 1)."]}, "run_times": {"this_calculation": ["VASP, mBJ ground state and band-edge search (10 atoms, 4×4×4 k-mesh): 96 s on 16 vCPUs (AMD EPYC)."]}}